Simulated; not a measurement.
{"formula": "CsRbLi4As2", "space_group": "Pmm2", "property": "refractive index and optical absorption", "method": {"name": "r²SCAN+rVV10 by independent particles, moved to HSE06's gap, without excitons, local fields, phonons or spin–orbit coupling", "program": "dft", "known_error": "In our tests on 54 crystals with direct gaps over 1.2 eV, it missed the refractive index measured below the gap by 3% on average, while Abbe numbers were about a quarter too high, and absorption near the edge was often only half the measured."}, "notes": ["The onsets share the error of HSE06's gap. In our tests on 150 semiconductors to which it gave 1 to 4 eV, HSE06 missed the measured gap by 0.3 eV on average, and was up to about 1 eV too narrow in ionic ones."], "caution": "Some of these results are doubtful; see the notes after them.", "structure": {"cell": {"a": 4.464, "b": 6.956, "c": 6.593}, "sites": [["Cs", "1a", 0, 0, 0], ["Rb", "1d", 0.5, 0.5, 0.1903], ["Li", "2g", 0, 0.1879, 0.5124], ["Li", "2h", 0.5, 0.3129, 0.6763], ["As", "1b", 0, 0.5, 0.7305], ["As", "1c", 0.5, 0, 0.462]], "relaxed_in": "r²SCAN+rVV10", "starting_structure": "a calculated one from the Open Quantum Materials Database"}, "values": {"refractive_index_at_long_wavelengths": 2.4, "electronic_permittivity": 5.74, "refractive_index_at_589_nm": 2.82, "refractive_index_at_589_nm_by_polarisation": {"along a": 2.6, "along b": 2.85, "along c": 3.0}, "birefringence_at_long_wavelengths": 0.106, "birefringence_at_589_nm": 0.401, "abbe_number": null, "onset_of_direct_absorption_at_1_per_μm_eV": 1.86, "onset_above_band_gap_eV": 0.56, "onset_of_direct_absorption_at_10_per_μm_eV": 2.47, "direct_absorption_at_589_nm_per_μm": 2.9, "efficiency_of_an_ideal_solar_cell_0.5_μm_thick_by_direct_absorption_percent": 20.7}, "ground_state": {"method": "r²SCAN+rVV10", "program": "dft", "energy_above_hull_meV_per_atom": 4, "magnetic_order": "none"}, "notes_on_the_results": {"notes": ["Every transition is moved up by 0.26 eV, which makes the least direct gap 1.30 eV, as in HSE06. That is also its band gap.", "The transition across r²SCAN+rVV10's least direct gap, at Γ, is weak: its Kane energy 2|p|²/m is 0.47 eV, as a mean over polarisations (1.4 along a, 0.00 along b and 0.00 along c). The first transition at that point whose mean Kane energy is 1 eV or more lies 0.54 eV higher.", "Direct absorption that is under 1 per μm, but can still matter in a thick piece, begins at the least direct gap of 1.30 eV.", "Some polarisation reaches 1 per μm at 1.44 eV, and at 2.08 eV all of them do, a spread of 0.64 eV. By axis, it is first reached at 1.44 eV along a, 1.84 eV along b and 2.08 eV along c. In between, the strongest absorption falls back to 1.0 per μm, at 1.84 eV.", "Up to 8 eV, the mean ε₂, smoothed by 0.1 eV, has a peak of 8.9 at 3.9 eV.", "Light of 589 nm lies above the direct gap, so the index there is the real part of a complex one, which we haven't tested and which can change fast with the wavelength. The mean index rises by 0.1912 from 656 to 486 nm, for an Abbe number of 9.5, which doesn't count, since the crystal absorbs at or near those wavelengths.", "Sunlight (AM1.5G) offers 35.8 mA/cm² above the band gap of 1.30 eV, of which a film 500 nm thick on a mirror, with no reflection at its front, absorbs 22.7. With only the radiative loss of a perfect absorber with that gap, a film's efficiency would be 20.7%.", "The remaining notes are on the crystal's structure and ground state.", "At its size, the gap in r²SCAN+rVV10 is typically 20 to 40% too narrow, by our tests, and can be under half the real one."]}, "run_times": {"this_property": ["HSE06 single point with band energies (8 atoms, 64 k-points, bands at 2 k-points): 24 s on 16 vCPUs (Intel Xeon).", "r²SCAN+rVV10 single point with independent-particle optics (8 atoms, 90 k-points, 45-point k-mesh for the optics, 68 bands, k·p interpolation between the k-points): 51 s on 4 vCPUs (Intel Xeon).", "r²SCAN+rVV10 single point with independent-particle optics (8 atoms, 90 k-points, 1 k-point for the optics, 13 empty bands): 32 s on 4 vCPUs (Intel Xeon).", "Together these used 12 vCPU-minutes."]}}